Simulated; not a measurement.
{"material": "amorphous ZrO₂", "defect": "Ni in place of Zr", "method": "These results are calculated by density functional theory, in the hybrid HSE06 unless a key names another functional. The film is modelled by 6 periodic cells, with no surface, which were chosen from 12 for a low energy and a wide gap. First the learned potential PET-MAD-S 1.6 quenched them from the melt at about 70 K/ps, with springs to keep hot anions from pairing. r²SCAN then aged each by keeping whichever of over 100 local disturbances lowered it, and r²SCAN+rVV10 relaxed it to zero stress. Plain r²SCAN then relaxed its atoms once more. Each site is a random Zr atom of a cell. The film only relaxes about the defect, and isn't melted or annealed with it, so an impurity that was there during growth may be bonded otherwise. Our plane-wave PAW DFT code relaxed each charge at fixed volume and spin, first in r²SCAN (500 eV) from distorted starts and from the neighbouring charges' structures, and then in HSE06 (450 eV) from the best of those, at Γ. Spin–orbit coupling and zero-point motion are left out. Charged cells have Kumagai and Oba's correction, and vertical levels that of Gake et al., both in our own code, with the film's dielectric constants from perturbation theory in r²SCAN, at Γ in one to three of its cells.", "known_error": "In our tests, mostly on vacancies, H and main-group guests in oxides and nitrides, a site's thermodynamic level in HSE06 moved by 0.05 eV in VASP at the same structures (root mean square), by 0.2 in a cell four times as large, and by 0.2 with 60% more starts, which moved a mean of six sites by 0.1. Most hardly moved, and a few by 1 eV or more. Those starts moved HSE06's vertical levels by 0.4 eV, and formation energies in both HSE06 and r²SCAN by 0.2, apart from two sites in Si₃N₄. Where we compared them, HSE06's gaps of such cells lay from about 1.5 eV under measured ones (SiO₂ and AlN) to about 1 over (Nb₂O₅), so whether a level near an edge is in a real film's gap isn't settled.", "check_against_measurements": "In HSE06, eleven vertical levels in amorphous oxides were 0.9 eV from measured absorption, photoemission and detrapping energies (root mean square), which misses our bar of 0.6, though an absorption also has the attraction that these leave out. The error in a change was 1.2 eV, against 2.1 for predicting none. HSE06's thermodynamic levels in two silicate glasses failed against redox potentials in melts: under 80% of pairs were in order, and changes were worse than predicting none. A melt compensates each charge and these cells don't, and the errors follow the defect's charge, by about 1 eV for each unit.", "definitions": "A level is the Fermi level at which two relaxed charges are equal in energy, whatever barrier lies between them. A vertical level keeps the atoms of its first charge, and has no attraction between electron and hole. Each method's edges are its own highest filled and lowest empty levels of the same cell with nothing added. They can be tail states, and they and the film's own traps can lie on the miscoordinated atoms that a fast quench leaves. U is the level at which a charge gains an electron less that at which it loses one. It is given only at sites where every carrier is on or beside the defect, and the spin on the Ni changes in both steps with no bond between anions made or broken, so its mean needn't be the difference of the mean levels. A carrier counts as spread if under about half of it lies in a sphere of 15 atoms' volume. So small a cell can't hold a shallow, hydrogen-like state. A state with no unpaired electron is spin-restricted. Each method has its own state of each charge, which is the lowest that it found, except that one with a spread carrier has to be 0.7 eV lower to count, and one with a carrier trapped elsewhere 0.5 eV. Charges that weren't tried can be lower, as the film itself can trap further carriers. A bond is any contact within 0.45 Å of the covalent radii's sum that no third atom bridges at over 80°. Formation energies have the Fermi level at the method's own valence edge, and exchange atoms with fcc Ni and ω-Zr. They leave out what the glass itself gained, where undoing the defect shows a gain. If the Ni held all the change, its formal valence would be the charge plus 4. An atom's spin or share is that in its Voronoi cell.", "charges_tried": ["+1", "0", "−1", "−2", "−3"], "site": "1 of 6", "place_angstrom": [7.16, 0.15, 9.12], "bonds_of_the_Zr_that_was_there_in_r2scan": "O at 2.07, O at 2.09, O at 2.14, O at 2.15, O at 2.18, O at 2.20, O at 2.42 Å", "the_host_cells_atoms_by_number_of_bonds_in_r2scan": {"O": {"2": 1, "3": 48, "4": 23}, "Zr": {"5": 1, "6": 12, "7": 23}}, "structure_before_relaxing_made_from_the_r2scan_host": {"lattice_angstrom": [[10.781, -0.243, 0.271], [-0.239, 11.402, 0.036], [0.272, 0.034, 10.858]], "positions_angstrom": {"O1": [11.08, 0.84, 10.55], "O2": [0.97, 1.37, 7.25], "O3": [10.12, 6.13, 8.56], "O4": [5.57, 4.63, 1.1], "O5": [1.54, 9.35, 1.35], "O6": [9.0, 8.12, 9.72], "O7": [5.75, 11.24, 7.45], "O8": [2.54, 5.81, 5.42], "O9": [9.94, 6.13, 0.72], "O10": [10.01, 3.56, 1.99], "O11": [0.52, 10.02, 9.43], "O12": [8.1, 4.27, 5.64], "O13": [11.04, 8.69, 3.85], "O14": [5.45, 4.95, 3.89], "O15": [10.36, 9.97, 7.36], "O16": [4.99, 7.62, 0.93], "O17": [-0.52, 7.84, 6.15], "O18": [5.62, 1.86, 1.36], "O19": [8.41, 4.07, 10.84], "O20": [6.07, 11.73, 3.92], "O21": [2.15, 5.17, 8.2], "O22": [10.06, 2.67, 4.63], "O23": [7.68, 6.67, 6.72], "O24": [0.89, 3.88, 10.21], "O25": [4.41, 1.62, 6.08], "O26": [2.54, 5.73, 0.32], "O27": [3.29, 10.88, 4.7], "O28": [9.12, -0.2, 4.6], "O29": [1.23, 0.35, 2.14], "O30": [2.76, -0.11, 10.47], "O31": [3.28, 3.02, 0.6], "O32": [5.83, 7.79, 3.59], "O33": [5.27, 1.02, 9.83], "O34": [-0.43, 5.56, 4.37], "O35": [0.93, 6.89, 2.11], "O36": [8.14, 5.87, 2.97], "O37": [4.39, 6.22, 8.71], "O38": [1.71, 8.08, 8.19], "O39": [9.53, 9.22, 1.45], "O40": [6.79, 6.54, 9.44], "O41": [3.18, 8.34, 5.77], "O42": [7.19, 1.91, 5.92], "O43": [7.02, 2.24, 8.62], "O44": [8.09, 4.61, 8.17], "O45": [1.83, 4.36, 2.76], "O46": [7.95, 9.43, 6.35], "O47": [5.34, 3.95, 9.29], "O48": [3.11, 2.7, 8.68], "O49": [8.62, 0.52, 7.54], "O50": [9.14, 12.41, 2.06], "O51": [3.34, 8.42, 10.37], "O52": [5.46, 3.86, 6.73], "O53": [7.6, 7.27, 0.99], "O54": [1.35, 13.51, 4.16], "O55": [4.26, 8.84, 8.1], "O56": [7.71, 1.47, 0.09], "O57": [8.6, 8.17, 4.15], "O58": [2.2, 3.26, 6.22], "O59": [4.01, -0.4, 2.04], "O60": [6.9, -1.09, 1.78], "O61": [2.76, 11.06, 7.49], "O62": [4.19, 2.66, 3.62], "O63": [8.66, 10.75, 9.94], "O64": [9.89, 2.33, 8.91], "O65": [3.8, 6.16, 2.57], "O66": [6.35, 9.64, 9.93], "O67": [5.17, 6.74, 6.21], "O68": [7.3, 2.79, 3.3], "O69": [0.91, -0.24, 4.74], "O70": [3.38, 8.62, 3.16], "O71": [10.54, 3.9, 6.92], "O72": [5.75, 9.67, 5.21], "Zr73": [6.19, 6.28, 2.16], "Zr74": [4.95, 2.17, 7.93], "Zr75": [7.76, 9.18, 0.33], "Zr76": [3.02, 6.83, 7.28], "Zr77": [8.75, 6.02, 10.06], "Zr78": [9.77, 7.43, 2.54], "Zr79": [0.27, 10.77, 0.55], "Zr80": [10.62, 0.96, 3.77], "Zr81": [2.57, 9.82, 9.11], "Zr82": [2.13, -1.22, 3.24], "Zr83": [5.73, 3.05, 4.8], "Zr84": [5.13, 9.99, 3.16], "Zr85": [10.4, 0.12, 8.64], "Zr86": [6.22, 5.5, 7.68], "Zr87": [3.86, 4.08, 2.33], "Zr88": [1.07, 3.33, 8.03], "Zr89": [9.64, 2.4, 0.26], "Zr90": [5.27, 7.92, 9.79], "Zr91": [7.38, -0.11, 5.74], "Zr92": [3.96, 6.89, 4.46], "Zr93": [7.01, 7.96, 5.35], "Zr94": [8.51, 2.8, 7.26], "Zr95": [2.76, 7.63, 1.37], "Zr96": [10.51, 8.19, 8.39], "Zr97": [3.4, 4.5, 9.7], "Zr98": [1.14, 4.1, 4.72], "Zr99": [0.68, 5.1, 1.08], "Zr100": [4.07, 1.07, 11.47], "Zr101": [4.12, 10.05, 6.43], "Zr102": [8.82, 4.11, 3.72], "Zr103": [6.63, 3.13, 10.69], "Zr104": [2.4, 1.22, 5.74], "Zr105": [7.3, 1.0, 2.21], "Zr106": [9.49, 5.68, 6.56], "Zr107": [9.9, 9.42, 5.4], "Ni108": [7.16, 0.15, 9.12]}}, "gap_in_hse06_ev": 5.28, "gap_in_r2scan_ev": 4.11, "levels": [{"charges": "+1/0", "above_valence_edge_in_hse06_ev": 1.08, "below_conduction_edge_in_hse06_ev": 4.2, "above_valence_edge_in_r2scan_ev": 0.91}, {"charges": "0/−1", "above_valence_edge_in_hse06_ev": 2.27, "below_conduction_edge_in_hse06_ev": 3.01, "above_valence_edge_in_r2scan_ev": 0.75}, {"charges": "−1/−2", "above_valence_edge_in_hse06_ev": 1.28, "below_conduction_edge_in_hse06_ev": 4.0, "above_valence_edge_in_r2scan_ev": 1.0}, {"charges": "−2/−3", "above_valence_edge_in_hse06_ev": 4.5, "below_conduction_edge_in_hse06_ev": 0.78, "above_valence_edge_in_r2scan_ev": 3.59}, {"charges": "0/−2", "above_valence_edge_in_hse06_ev": 1.78, "below_conduction_edge_in_hse06_ev": 3.5, "above_valence_edge_in_r2scan_ev": 0.87}], "vertical_levels": [{"from_charge": "+1", "to_charge": "0", "above_valence_edge_in_hse06_ev": 2.37, "below_conduction_edge_in_hse06_ev": 2.91}, {"from_charge": "0", "to_charge": "+1", "above_valence_edge_in_hse06_ev": 0.0, "below_conduction_edge_in_hse06_ev": 5.28, "notes_on_hse06": ["Here it lies within the valence band."]}, {"from_charge": "0", "to_charge": "−1", "above_valence_edge_in_hse06_ev": 5.4, "below_conduction_edge_in_hse06_ev": -0.12, "notes_on_hse06": ["Here it lies within the conduction band."]}, {"from_charge": "−1", "to_charge": "−2", "above_valence_edge_in_hse06_ev": 2.7, "below_conduction_edge_in_hse06_ev": 2.58}, {"from_charge": "−2", "to_charge": "−1", "above_valence_edge_in_hse06_ev": 0.15, "below_conduction_edge_in_hse06_ev": 5.13}, {"from_charge": "−2", "to_charge": "−3", "above_valence_edge_in_hse06_ev": 5.58, "below_conduction_edge_in_hse06_ev": -0.3, "notes_on_hse06": ["Here it lies within the conduction band."]}, {"from_charge": "−3", "to_charge": "−2", "above_valence_edge_in_hse06_ev": 3.05, "below_conduction_edge_in_hse06_ev": 2.23}], "u_by_charge_in_hse06_ev": {"−2": 3.22}, "states_in_hse06": [{"charge": "+1", "unpaired_electrons": 1, "carriers": "on or beside the defect", "lowest_of_the_charges_tried_at_fermi_levels": "below 1.08 eV", "formation_energy_in_r2scan_ev": 8.81, "correction_included_in_hse06_ev": -0.09, "bonds_of_the_added_Ni": "O at 1.84, O at 1.87, O at 1.90, O at 1.96, O at 2.09 Å", "new_bonds_between_anions": ["O7–O33 at 1.41 Å"], "atoms_with_most_spin": [{"atom": "Ni108", "spin": 0.98}], "other_minima": [{"uncorrected_energy_over_this_in_hse06_ev": 0.26, "unpaired_electrons": 3}], "unpaired_electrons_tried_in_either_method": [1, 3, 5], "starts": {"HSE06": 6, "r²SCAN": 29}, "largest_force_ev_per_angstrom": 0.038, "relaxed_positions_of_atoms_that_moved_over_0.15_angstrom": {"O1": [11.07, 0.97, 10.41], "O2": [0.99, 1.34, 7.47], "O4": [5.61, 4.47, 1.24], "O5": [1.3, 9.26, 1.35], "O6": [9.03, 8.32, 9.73], "O7": [5.73, 10.84, 7.3], "O8": [2.32, 5.79, 5.45], "O9": [10.02, 6.38, 0.81], "O10": [9.85, 3.75, 1.96], "O12": [8.23, 4.04, 5.71], "O13": [11.37, 8.66, 4.0], "O14": [4.64, 4.27, 4.15], "O16": [4.94, 7.52, 0.74], "O18": [5.33, 1.23, -0.12], "O19": [8.4, 4.21, 10.71], "O22": [10.19, 2.71, 4.45], "O23": [7.58, 6.58, 6.37], "O27": [3.48, 10.76, 4.57], "O28": [9.02, 0.07, 4.25], "O29": [1.6, 0.44, 2.11], "O32": [5.82, 7.84, 3.41], "O33": [5.4, 0.15, 8.34], "O35": [1.16, 6.85, 2.18], "O36": [7.51, 5.8, 3.43], "O39": [9.56, 9.56, 1.3], "O40": [6.84, 6.73, 9.24], "O41": [3.03, 8.22, 5.71], "O42": [6.86, 1.78, 6.18], "O43": [7.06, 2.0, 8.86], "O46": [8.12, 9.38, 5.97], "O49": [8.91, 0.68, 7.08], "O50": [9.65, 12.37, 1.96], "O51": [3.38, 8.62, 10.38], "O53": [7.51, 7.33, 0.88], "O54": [1.57, 13.55, 4.23], "O56": [7.73, 1.83, 0.85], "O57": [8.93, 8.21, 3.82], "O58": [2.07, 3.22, 6.32], "O59": [4.08, -0.67, 1.94], "O60": [7.07, -1.05, 1.93], "O61": [2.71, 10.9, 7.27], "O62": [4.46, 2.1, 2.72], "O63": [8.36, 11.14, 9.99], "O65": [3.99, 6.1, 2.54], "O67": [4.92, 6.57, 6.15], "O68": [7.36, 2.64, 3.46], "O72": [5.84, 9.51, 5.18], "Zr73": [6.14, 6.33, 2.0], "Zr74": [5.08, 2.33, 7.86], "Zr75": [7.77, 9.34, 0.29], "Zr77": [8.68, 6.17, 10.08], "Zr78": [10.38, 7.9, 2.31], "Zr79": [0.32, 11.09, 0.5], "Zr80": [10.9, 1.03, 3.74], "Zr82": [2.3, -1.23, 3.21], "Zr83": [5.55, 2.54, 4.58], "Zr85": [10.22, 0.18, 8.61], "Zr90": [5.27, 8.03, 9.66], "Zr92": [3.78, 6.72, 4.48], "Zr93": [7.28, 7.83, 4.86], "Zr100": [3.96, 1.09, 11.81], "Zr101": [4.09, 9.8, 6.28], "Zr104": [2.32, 1.19, 5.93], "Zr105": [7.85, 0.79, 2.6], "Zr107": [10.08, 9.32, 5.43], "Ni108": [6.85, 0.16, 9.48]}}, {"charge": "0", "unpaired_electrons": 2, "carriers": "on or beside the defect", "lowest_of_the_charges_tried_at_fermi_levels": "above 1.08 eV and below 1.78 eV", "formation_energy_in_r2scan_ev": 9.72, "bonds_of_the_added_Ni": "O at 1.96, O at 2.01, O at 2.03, O at 2.05, O at 2.15 Å", "new_bonds_between_anions": ["O7–O33 at 1.42 Å"], "atoms_with_most_spin": [{"atom": "Ni108", "spin": 1.74}], "other_minima": [{"uncorrected_energy_over_this_in_hse06_ev": 1.21, "unpaired_electrons": 2, "carriers": "some trapped elsewhere in the film"}, {"uncorrected_energy_over_this_in_hse06_ev": 1.96, "unpaired_electrons": 4}, {"uncorrected_energy_over_this_in_hse06_ev": 1.98, "unpaired_electrons": 0}], "unpaired_electrons_tried_in_either_method": [0, 2, 4], "starts": {"HSE06": 5, "r²SCAN": 30}, "largest_force_ev_per_angstrom": 0.02, "relaxed_positions_of_atoms_that_moved_over_0.15_angstrom": {"O1": [11.1, 1.0, 10.41], "O2": [0.99, 1.34, 7.46], "O4": [5.59, 4.45, 1.25], "O5": [1.31, 9.26, 1.36], "O7": [5.73, 10.84, 7.25], "O8": [2.32, 5.8, 5.44], "O9": [10.03, 6.38, 0.84], "O10": [9.85, 3.73, 1.97], "O12": [8.21, 4.06, 5.73], "O13": [11.38, 8.66, 4.02], "O14": [4.65, 4.24, 4.17], "O16": [4.89, 7.4, 0.72], "O18": [5.26, 1.31, -0.13], "O19": [8.41, 4.22, 10.73], "O22": [10.18, 2.71, 4.46], "O23": [7.59, 6.6, 6.36], "O27": [3.48, 10.77, 4.56], "O28": [9.03, 0.07, 4.23], "O29": [1.58, 0.44, 2.1], "O32": [5.83, 7.85, 3.36], "O33": [5.42, 0.19, 8.28], "O35": [1.17, 6.84, 2.21], "O36": [7.5, 5.79, 3.44], "O39": [9.57, 9.54, 1.33], "O40": [6.83, 6.73, 9.21], "O41": [3.02, 8.23, 5.71], "O42": [6.86, 1.79, 6.16], "O43": [7.05, 2.19, 8.83], "O46": [8.11, 9.38, 5.95], "O49": [8.9, 0.69, 7.08], "O50": [9.64, 12.37, 1.95], "O51": [3.37, 8.63, 10.39], "O53": [7.49, 7.27, 0.85], "O54": [1.56, 13.55, 4.23], "O56": [7.71, 1.79, 0.8], "O57": [8.94, 8.2, 3.83], "O58": [2.07, 3.23, 6.32], "O59": [4.07, -0.65, 1.94], "O60": [7.08, -1.05, 1.93], "O61": [2.67, 10.89, 7.25], "O62": [4.43, 2.09, 2.73], "O63": [8.49, 11.02, 9.99], "O65": [3.97, 6.08, 2.56], "O66": [6.29, 9.64, 10.11], "O67": [4.94, 6.58, 6.12], "O68": [7.36, 2.64, 3.44], "O72": [5.83, 9.49, 5.16], "Zr73": [6.14, 6.31, 1.98], "Zr74": [5.08, 2.33, 7.89], "Zr75": [7.78, 9.32, 0.26], "Zr77": [8.66, 6.15, 10.02], "Zr78": [10.39, 7.89, 2.32], "Zr79": [0.3, 11.08, 0.49], "Zr80": [10.89, 1.03, 3.74], "Zr82": [2.3, -1.22, 3.2], "Zr83": [5.54, 2.52, 4.59], "Zr85": [10.19, 0.18, 8.61], "Zr87": [3.72, 4.01, 2.35], "Zr90": [5.26, 8.02, 9.67], "Zr92": [3.77, 6.75, 4.47], "Zr93": [7.27, 7.83, 4.84], "Zr94": [8.38, 2.75, 7.33], "Zr100": [3.92, 1.12, 11.81], "Zr101": [4.1, 9.83, 6.28], "Zr104": [2.32, 1.19, 5.93], "Zr105": [7.85, 0.79, 2.58], "Zr107": [10.07, 9.32, 5.42], "Ni108": [6.83, 0.22, 9.64]}}, {"charge": "−1", "unpaired_electrons": 1, "carriers": "on or beside the defect", "formation_energy_in_r2scan_ev": 10.46, "correction_included_in_hse06_ev": 0.22, "bonds_of_the_added_Ni": "O at 1.86, O at 1.87, O at 1.91, O at 1.95, O at 2.03 Å", "atoms_with_most_spin": [{"atom": "Ni108", "spin": 0.96}, {"atom": "O7", "spin": 0.1, "from_the_added_atom_angstrom": 2.0, "bonds": "Ni at 2.03, Zr at 2.09, Zr at 2.18, Zr at 2.54 Å"}], "other_minima": [{"uncorrected_energy_over_this_in_hse06_ev": 0.07, "unpaired_electrons": 3}, {"uncorrected_energy_over_this_in_hse06_ev": 0.12, "unpaired_electrons": 1}, {"uncorrected_energy_over_this_in_hse06_ev": 0.28, "unpaired_electrons": 1}], "unpaired_electrons_tried_in_either_method": [1, 3], "starts": {"HSE06": 5, "r²SCAN": 23}, "largest_force_ev_per_angstrom": 0.016, "relaxed_positions_of_atoms_that_moved_over_0.15_angstrom": {"O1": [10.9, 0.73, 10.59], "O2": [0.98, 1.35, 7.44], "O3": [9.96, 6.18, 8.56], "O6": [8.94, 8.27, 9.68], "O9": [10.01, 6.3, 0.62], "O14": [5.97, 5.44, 4.11], "O19": [8.43, 4.25, 10.81], "O22": [10.17, 2.72, 4.5], "O25": [4.21, 1.19, 6.35], "O26": [2.64, 5.57, 0.41], "O32": [5.83, 7.98, 3.51], "O33": [5.07, 0.79, 9.61], "O36": [8.36, 5.93, 2.81], "O42": [6.87, 2.01, 6.15], "O43": [7.07, 1.93, 8.82], "O44": [7.95, 4.54, 8.12], "O49": [8.92, 0.75, 7.08], "O52": [5.33, 3.95, 6.72], "O53": [7.53, 7.43, 0.95], "O56": [7.83, 1.73, 0.35], "O61": [2.44, 10.76, 7.37], "O62": [4.37, 3.18, 3.75], "O63": [8.28, 10.94, 9.7], "O66": [6.18, 9.73, 10.04], "Zr74": [5.14, 2.11, 7.85], "Zr75": [7.71, 9.36, 0.26], "Zr77": [8.7, 6.18, 10.13], "Zr83": [6.01, 3.52, 4.8], "Zr85": [10.21, 0.14, 8.61], "Zr87": [3.72, 4.1, 2.17], "Zr101": [4.15, 10.22, 6.48], "Zr102": [8.95, 4.2, 3.66], "Zr104": [2.27, 1.13, 5.87], "Ni108": [6.77, 0.07, 9.31]}}, {"charge": "−2", "unpaired_electrons": 2, "carriers": "on or beside the defect", "lowest_of_the_charges_tried_at_fermi_levels": "above 1.78 eV and below 4.50 eV", "formation_energy_in_r2scan_ev": 11.46, "correction_included_in_hse06_ev": 0.57, "bonds_of_the_added_Ni": "O at 2.00, O at 2.00, O at 2.01, O at 2.06, O at 2.20 Å", "atoms_with_most_spin": [{"atom": "Ni108", "spin": 1.75}], "other_minima": [{"uncorrected_energy_over_this_in_hse06_ev": 0.05, "unpaired_electrons": 2}], "unpaired_electrons_tried_in_either_method": [0, 2], "starts": {"HSE06": 3, "r²SCAN": 17}, "largest_force_ev_per_angstrom": 0.011, "relaxed_positions_of_atoms_that_moved_over_0.15_angstrom": {"O2": [1.01, 1.35, 7.43], "O9": [10.0, 6.23, 0.6], "O14": [5.97, 5.41, 4.09], "O16": [4.92, 7.48, 0.93], "O22": [10.18, 2.71, 4.51], "O25": [4.22, 1.22, 6.36], "O26": [2.63, 5.57, 0.41], "O32": [5.83, 7.95, 3.51], "O36": [8.37, 5.91, 2.84], "O42": [6.91, 1.99, 6.09], "O43": [7.11, 2.16, 8.73], "O49": [8.92, 0.75, 7.1], "O51": [3.26, 8.29, 10.38], "O56": [7.8, 1.64, 0.31], "O61": [2.47, 10.76, 7.38], "O62": [4.36, 3.16, 3.77], "O63": [8.45, 10.85, 9.79], "O65": [3.85, 6.08, 2.69], "O66": [6.23, 9.57, 10.06], "Zr74": [5.15, 2.13, 7.88], "Zr75": [7.72, 9.31, 0.24], "Zr83": [6.01, 3.5, 4.79], "Zr85": [10.22, 0.14, 8.61], "Zr87": [3.74, 4.09, 2.18], "Zr101": [4.16, 10.22, 6.49], "Zr102": [8.96, 4.18, 3.67], "Zr104": [2.3, 1.12, 5.86], "Ni108": [6.85, 0.03, 9.24]}}, {"charge": "−3", "unpaired_electrons": 1, "carriers": "on or beside the defect", "lowest_of_the_charges_tried_at_fermi_levels": "above 4.50 eV", "formation_energy_in_r2scan_ev": 15.05, "correction_included_in_hse06_ev": 1.04, "bonds_of_the_added_Ni": "O at 2.02, O at 2.07, O at 2.07, O at 2.21 Å", "atoms_with_most_spin": [{"atom": "Ni108", "spin": 0.96}], "other_minima": [{"uncorrected_energy_over_this_in_hse06_ev": 0.6, "unpaired_electrons": 3, "carriers": "some trapped elsewhere in the film"}], "unpaired_electrons_tried_in_either_method": [1, 3], "starts": {"HSE06": 3, "r²SCAN": 15}, "largest_force_ev_per_angstrom": 0.015, "relaxed_positions_of_atoms_that_moved_over_0.15_angstrom": {"O2": [1.04, 1.34, 7.4], "O7": [5.58, 11.33, 7.24], "O25": [4.32, 1.76, 6.05], "O42": [7.01, 1.97, 6.02], "O49": [8.89, 0.73, 7.13], "O56": [7.79, 1.58, 0.24], "O66": [6.3, 9.49, 9.98], "Zr74": [5.17, 2.07, 7.89], "Zr85": [10.22, 0.19, 8.6], "Ni108": [7.05, 0.1, 9.86]}}]}